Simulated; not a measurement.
{"property": "adsorption energy", "adsorbate": "Nb(OEt)5", "adsorbate_name": "pentaethoxoniobium", "adsorbate_formula": "C10H25NbO5", "surface": "α-cristobalite SiO₂(101) with 4.9 single silanols per nm²", "series": ["Adsorption of compounds of Nb on α-cristobalite SiO₂(101) with 4.9 single silanols per nm², changing the ligands", "Adsorption of Nb(OEt)5 on the metals, nitrides and oxides that meet in selective deposition, changing the surface"], "definition": "The energy of the slab with one adsorbate, less those of the relaxed clean slab and the free adsorbate, so that a negative one means binding. It has no zero-point, thermal or spin–orbit term.", "method": "Plane-wave PAW DFT, with a dipole correction and Gaussian smearing of 0.01 eV, extrapolated to none. r²SCAN+rVV10 relaxed the slabs at a cutoff of 570 eV with the Γ point. rev-vdW-DF2, RPBE-D3, HSE06-D3 and ωB97M-V are self-consistent single points on those structures, at 510 eV (570 for ωB97M-V). D3 is the dftd3 library's, with zero damping for RPBE and Becke–Johnson damping for HSE06. The free adsorbate is in a box, at Γ, relaxed from a conformer that the learned potential OrbMol chose. The DFT code's cutoffs are the middle of a smooth edge, and its single points have its search for lower electronic states. The slab's runs have no spin, and that with the adsorbate was tested for a magnetic state.", "slab": "The slab was cut from the bulk crystal, with two sheets of tetrahedra. Its lowest layers are held at the bulk's places, and their cut bonds are capped with H. Its top was annealed with the learned potential PET-MAD-S 1.6, and r²SCAN+rVV10 then chose among several forms. Its cell has 64 O, 32 Si and 16 H, and one adsorbate on one side, which is 0.61 per nm².", "search": "The learned potential PET-MAD with D3 and another learned potential proposed poses from 240 starts and 48 further moves. DFT took a few steps in 10 trials, and went on to relax 4. The search was for the whole molecule, and didn't look for its reactions, whose products may lie much lower. Starts were put in contact, so a barrier may lie between the gas and a structure here.", "known_errors": "Against 14 measured energies of small molecules on hydroxylated silica, r²SCAN+rVV10 failed our check. It missed them by 0.51 eV on average (95% of their mean), mostly binding too strongly, and changes between like cases by 0.30 eV (326%). The other methods' errors in the energies were 83% in rev-vdW-DF2, 78% in RPBE-D3, 101% in HSE06-D3 and 93% in ωB97M-V. All but one of those cases set a powder against the best site of a small patch of glass, which has deep hollows and strained Si. They leave out additions across a Si–O bond, by a rule made after the first results. On quartz, the one crystal, r²SCAN+rVV10's error was 5%. None of those adsorbates had Nb. In 76 adsorptions of molecules on silicon and, less often, its oxide and nitride, mostly weak ones, the mean differences from our values corrected to CCSD(T) were 8% (0.05 eV) for r²SCAN+rVV10, 10% for rev-vdW-DF2, 12% for ωB97M-V, 15% for RPBE-D3 and 17% for HSE06-D3. In 70 random cases, two searches that were at least as thorough as this one differed by over 0.05 eV in five (by up to 1.2 eV, or about 50%), and in a sixth only one of them found a minimum with the molecule whole. So a lower structure is missed in a few per cent or more. In 25 cases, 1.3 to 2 times the area moved the energy by 0.02 eV on average (1%), and 0.19 at most. In 27 cases on nine crystalline faces, a slab half as thick again moved it by 0.01 eV on average (1%) and 0.08 at most, but on rutile TiO₂(110) the thickness moved it by up to 0.3 eV (12%).", "notes": ["The energies count from a single molecule, but its vapour can be largely dimers or larger clusters, from which it would bind less strongly."], "adsorption_energy_eV": {"r²SCAN+rVV10": -1.53, "rev-vdW-DF2": -1.28, "RPBE-D3": -1.15, "HSE06-D3": -1.5, "ωB97M-V": -1.57}, "agreement": "The 5 functionals agree on the sign. They span 0.42 eV, or 27% of r²SCAN+rVV10's value.", "log10_of_the_desorption_rate_per_s": {"about": "Only an estimate, which takes the binding energy for the barrier. Its prefactor of 1e16 per second is assumed, and could be off by two or three powers of ten. Each 0.1 eV of error in the energy is about another, and r²SCAN+rVV10 mostly binds too strongly, so the true rate is probably higher, and may lie outside the range. A reaction may come first.", "150 °C": {"r²SCAN+rVV10": -2, "range_over_the_functionals": [-3, 2]}, "300 °C": {"r²SCAN+rVV10": 3, "range_over_the_functionals": [2, 6]}}, "in_r²SCAN+rVV10": {"geometry": {"about": "A bond here is a distance within 0.4 Å of the sum of two covalent radii, or 0.3 Å with H.", "binding": "Its Nb is bonded to 1 O of the surface. It accepts 2 hydrogen bonds.", "bonds_to_the_surface": {"adsorbate Nb (which had bonds to 5 O) to surface O (which had bonds to 1 H and 1 Si)": {"ang": [2.38], "bond_index_ICOBI": [0.2]}}, "hydrogen_bonds_ang": [{"surface O–H···O": 1.55}, {"surface O–H···O": 2.04}], "height_of_its_lowest_C_over_the_outermost_O_ang": 0.8, "its_most_changed_bonds_free_and_adsorbed_ang": {"Nb–O": [[1.908, 2.003], [1.926, 1.971], [1.925, 1.882], [1.923, 1.904]], "C–O": [[1.402, 1.429], [1.417, 1.4], [1.413, 1.421], [1.401, 1.404]]}, "largest_move_in_the_slab_but_for_H_ang": {"O": 0.35}, "shortest_distance_to_its_periodic_images_ang": 4.39}, "parts_of_the_energy_eV": {"straining_the_slab": 0.33, "straining_the_adsorbate": 0.68, "between_its_periodic_images_without_the_slab": -0.02, "joining_the_two_in_those_shapes": -2.52}, "rVV10's_term_within_the_whole_eV": -0.75, "bader_charges_e": {"net_on_the_adsorbate's_atoms": 0.04, "at_its_closest_bonds_before_and_after": {"adsorbate Nb (which had bonds to 5 O)": [2.81, 2.86], "surface O (which had bonds to 1 H and 1 Si)": [-1.45, -1.46]}}, "dipole_of_the_free_adsorbate_debye": 1.33, "shift_of_the_vacuum_level_on_adsorption_eV": -0.27, "other_relaxed_structures": [{"binding": "No atom of it is within bonding distance of the surface. It accepts 3 hydrogen bonds.", "energy_from_the_same_zero_eV": -1.41}], "structure": {"about": "In Å, from the slab's nearest atom, with z along the outward normal.", "cell_ang": [[12.857, 0.0, 0.0], [-2.052, 12.692, 0.0], [0.0, 0.0, 32.0]], "adsorbate": ["Nb 2.58 0.80 1.84", "C -0.35 1.92 3.82", "C 1.10 2.28 4.08", "O 1.98 1.29 3.56", "H -1.00 2.69 4.24", "H -0.54 1.85 2.75", "H -0.60 0.96 4.28", "H 1.34 3.24 3.62", "H 1.30 2.35 5.15", "C 6.43 0.64 0.94", "C 5.66 1.84 1.45", "O 4.33 1.54 1.80", "H 5.94 0.22 0.06", "H 6.51 -0.13 1.70", "H 7.43 0.95 0.65", "H 5.66 2.63 0.69", "H 6.15 2.26 2.34", "C 2.17 4.80 1.27", "C 2.61 3.58 0.48", "O 1.93 2.41 0.91", "H 1.09 4.93 1.21", "H 2.47 4.72 2.31", "H 2.65 5.69 0.85", "H 3.69 3.43 0.60", "H 2.41 3.72 -0.58", "C 5.06 -1.91 3.53", "C 4.26 -1.91 2.24", "O 3.25 -0.94 2.29", "H 5.51 -0.93 3.70", "H 4.41 -2.15 4.37", "H 5.86 -2.66 3.48", "H 4.92 -1.71 1.39", "H 3.79 -2.89 2.08", "C 0.42 -2.46 1.42", "C 0.24 -1.10 2.06", "O 0.86 -0.07 1.29", "H -0.04 -3.23 2.04", "H -0.05 -2.49 0.43", "H 1.48 -2.69 1.31", "H 0.66 -1.10 3.07", "H -0.83 -0.85 2.13"], "nearest_atoms_of_the_slab": ["H 0.00 0.00 0.00", "H 0.10 2.91 0.15", "H 4.24 -3.11 -0.37", "O 3.13 0.06 -0.35", "O 0.76 5.13 -1.70", "O 3.30 5.28 -2.39", "O -0.69 0.00 -0.73", "O 1.90 1.67 -2.11", "O 0.25 -2.08 -2.20", "H 2.99 -0.90 -0.40", "O -0.64 3.40 -0.25", "O 6.60 -3.02 -0.34", "O 4.49 1.88 -1.70", "O 5.64 -1.45 -2.13", "O 3.35 -3.09 -0.74", "O 8.80 3.02 -0.65", "O 5.07 6.33 -0.68", "O -0.89 -4.45 -1.68", "Si 1.83 5.90 -2.64", "Si -0.45 4.06 -1.71", "H 9.69 2.90 -0.27", "Si -0.65 -0.72 -2.15", "Si 3.25 0.86 -1.79", "O 7.02 2.05 -2.37", "Si 0.14 -3.63 -2.62", "O 8.23 -1.33 -1.69", "Si 6.95 -2.31 -1.77", "O 5.65 4.23 -2.21"]}}, "orbital_levels_from_the_vacuum_eV": {"about": "A thin slab's edges differ from a thick crystal's, and may be those of either face. An empty level within 1.2 eV of the vacuum is left out.", "r²SCAN+rVV10": {"clean_slab_over_the_whole_zone": {"highest_filled": -8.31, "lowest_empty": -1.59}, "free_adsorbate": {"highest_filled": -6.39, "lowest_empty": -1.74}, "with_the_adsorbate_on_the_mesh": {"highest_filled": -6.23, "lowest_empty": -1.92, "shares_of_those_on_the_adsorbate": [0.98, 0.98]}}, "HSE06": {"clean_slab_over_the_whole_zone": {"highest_filled": -9.17, "lowest_empty": -1.4}, "free_adsorbate": {"highest_filled": -7.2, "lowest_empty": -1.43}, "with_the_adsorbate_on_the_mesh": {"highest_filled": -7.03, "lowest_empty": -1.59, "shares_of_those_on_the_adsorbate": [0.98, 0.97]}}}, "runs_below": "They are those on the slab with its adsorbate, and any that ran out of memory. The references' had like inputs, and are left out with their warnings. The first steps were stopped after six on purpose, which the DFT code can call a failure.", "run_times": ["relaxations with a learned potential, and not DFT (153 atoms): 134 s on one shared H100.", "search for poses with the learned potential PET-MAD-S 1.6.0 and D3 (153 atoms): 3,208 s on 16 vCPUs (AMD EPYC).", "r²SCAN+rVV10 first steps from several poses in the DFT code, 3 runs (153 atoms): 149 to 452 s each on 8 vCPUs (AMD EPYC).", "r²SCAN+rVV10 relaxation, 4 runs (153 atoms): 255 to 814 s each on 8 vCPUs (AMD EPYC).", "run in the DFT code that needed more memory, 4 runs: 32 to 256 s each on 8 vCPUs (AMD EPYC).", "r²SCAN+rVV10 single point, 3 runs (153 atoms): 78 to 231 s each on 16 vCPUs (AMD EPYC).", "rev-vdW-DF2 and RPBE single points (153 atoms): 62 s on 8 vCPUs (AMD EPYC).", "HSE06 single point (153 atoms): 15 s on one H200.", "ωB97M-V single point (153 atoms): 34 s on one H200."]}